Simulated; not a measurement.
{"subject": "A step of wet etching: the Ge–H bond of GeH(GeH₃)₂–H, attacked in water by Br₂, as an oxidant, with 3 further water molecules", "context": "The cluster is a free molecule that stands for one site of germanium, with no lattice to hold it. The etchant is met in bromine water, and HBr with an oxidant. Clusters and etchants are crossed systematically, so this needn't be a workable etch, and one step's rate isn't a film's etch rate.", "cluster_smiles": "[GeH3][GeH:1]([GeH3])[H:2]", "etchant_smiles": "[Br:3][Br:4]", "numbered_atoms": "1 is the centre, 2 leaves it, and 3 or an atom like it attacks, and parts from 4. Protons on N, O, S and halogens are free to move, so the names are of the starting forms.", "total_charge": 0, "method": {"search": "A learned potential (OrbMol-v2), with a correction for the solvent that we fitted to DFT, searched at random for the complexes, intermediates and saddles, with protons passing directly or by way of the other molecules. It kept only paths on which the named etchant breaks the named bond, though a water may bind the centre too, and which leave the cluster's other bonds whole. So an attack by another of the molecules, on another bond or on a capping group may be faster. Most of that search ran on a quicker network that we taught to copy the potential, which then refined the lowest. All structures are closed shells, so no path by way of radicals, or of the solid's own electrons and holes, was searched.", "structures_and_vibrations": "B3LYP-D4 in PySCF, in a C-PCM continuum of water with SMD's radii (but at least 2 Å for metals), then converged the lowest candidates, followed each saddle downhill to both its ends by relaxations in short steps, and gave the vibrations, by differences of its forces. Its basis is def2-SVP on H to F, and def2-TZVP on heavier atoms without the main groups' f functions, with diffuse functions on N, chalcogens and halogens. Every structure, vibration and energy here is from DFT or beyond. ", "energies": "Final energies are single points by PySCF, in the def2-TZVPD basis with density fitting, in SMD's continuum of water at 25 °C, with SMD18's radii for Br and I and at least 2 Å for each metal. Elements past Kr have def2's scalar-relativistic core potentials, and there is no other relativity, no spin–orbit coupling and no counterpoise correction. The second continuum is C-PCM, with 1.2 times the van der Waals radii (1.32 Å for H, and at least 2.4 Å for metals) and no surface tensions. The values in a vacuum are on the same structures. There most ions with two or more negative charges don't bind their last electrons, which only the basis holds in. CCSD(T) is a composite estimate of its basis limit in a vacuum, with ωB97M-V's solvation energy added: Hartree–Fock in quadruple zeta, MP2's correlation extrapolated from triple and quadruple zeta (both by PySCF), and Psi4's DLPNO-CCSD(T) less its local MP2 in triple zeta, with its normal cut-offs, but for a tight one on pairs and looser ones on triples. The bases are jun-cc-pV(n+d)Z for H, B to F and Al to Cl, cc-pwCVnZ for the d block, and aug-cc-pwCVnZ less its highest diffuse shell for the heavier p block, with core potentials from Cu on. The d block's outer cores and the heavier p block's d shells are correlated, and other cores are frozen. On 14 small reactions of ours, the local approximation was 0.014 eV (0.6% of their mean size) from canonical CCSD(T) on average, and at most 0.04 eV (3%), and bound every complex a little too weakly.", "charges_and_bond_orders": "Charges, Wiberg's bond orders (both in intrinsic atomic orbitals) and frontier levels are ωB97M-V's in SMD. Atoms are numbered by their lines in that point's own structure, and angles are in degrees.", "free_energies": "A free energy adds to each method's energy the zero-point and thermal terms of a rigid rotor and harmonic oscillator, with Grimme's free-rotor entropy for soft modes, at 1 mol/L. Each state is the lowest arrangement that was found for it, with no symmetry number or entropy of conformers, so values are for one bond. Changes of conformer and of hydrogen bonds, the moves of protons away from an intermediate's centre or within the reactants' and products' complexes, and a metal's uptake of water are all taken to be fast.", "barriers_and_rates": "The barrier is the largest rise in free energy along the path, from the separate reactants, their complex, or any intermediate that is reached before that rise's top. B3LYP-D4, with estimated thermal terms, judges which minima off the path are so reached. But where such a minimum seemed deep enough to raise the barrier, and its way in lay within about 30 kJ/mol of that top, ωB97M-V at 25 °C settles it for all methods. Every method's barrier is along the path that is lowest by ωB97M-V, which needn't be its own lowest. Rates are Eyring's, with no tunnelling or recrossing. The continuum is that of pure water at 25 °C at every temperature, which is a rough stand-in for a hot or concentrated bath, and its own entropy is counted in the energy. Bringing molecules together costs a gas's entropy here, so a barrier from the separate reactants probably grows too fast with temperature, by roughly 15 kJ/mol in 100 K, and these rates give no reliable activation energy."}, "known_errors": "These calculations missed their check against measurements, in every method. On 31 measured rates of molecules in water, ωB97M-V's barriers are 13 kJ/mol (17%) off on average, which is over a hundredfold in rate. It orders 49 of 53 clearly different pairs of molecules' rates rightly, but its differences are about as far off as the measured ones are large. Against 19 etch rates of Si, Ge and their compounds, each taken as one site's barrier, it's 27 kJ/mol (30%) off, and orders only 16 of 21 clear pairs rightly, so it doesn't predict selectivities. Its 22 activation energies are 30 kJ/mol (51%) too low on average. No molecule tested an oxidation, fluoride's attack on Si, or any bond of Si or Ge but Si–O, and nothing tested HfO₂, ZrO₂, a low-k film or any III–V compound but AlN. For bonds of Ge, ωB97M-V rightly makes SiGe slower than Si in TMAH, but with a barrier 40 kJ/mol (46%) too high. That of Ge in H₂O₂ is 57 (83%) too high, which wrongly makes it slower than Si there, though it really etches far faster. The products' complex is the lowest oxidised form that was found, which may lie further steps beyond the last saddle. In our own tests, three new searches in place of the one, with an earlier and less thorough way of following them up, moved 102 barriers by 4 kJ/mol (6%) on average, 13 of them by over 10, and by at most 26. Converging and vibrating the structures again in a triple-zeta basis on every atom moved 21 smaller cases' barriers by 1.2 kJ/mol (1.4%) on average, and by at most 4. The forces leave out the grid's response. Adding it, on a finer grid, moved 34 structures' free energies by 0.3 kJ/mol on average (0.4% of a typical barrier), and by at most 3.", "separate_reactants": {"about": "The zero of every level is the cluster alone at 1 mol/L, and the etchant together with its waters at 1 mol/L, each in the continuum.", "cluster": {"centre": "Ge2", "centre's_charge": 0.15, "centre's_neighbours": [{"atoms": "Ge2–H7", "group": "H, which leaves", "length_ang": 1.546, "bond_order": 0.97, "charge": -0.08}, {"atoms": "Ge2–Ge1", "group": "GeH₃", "length_ang": 2.437, "bond_order": 0.99, "charge": 0.28, "angle_from_the_leaving_atom": 110}, {"atoms": "Ge2–Ge3", "group": "GeH₃", "length_ang": 2.437, "bond_order": 0.99, "charge": 0.28, "angle_from_the_leaving_atom": 110}, {"atoms": "Ge2–H8", "group": "H", "length_ang": 1.546, "bond_order": 0.97, "charge": -0.08, "angle_from_the_leaving_atom": 107}], "highest_filled_eV": -9.348, "lowest_empty_eV": 1.337}, "etchant_with_its_waters": {"molecules": "Br₂ + 3 H₂O", "highest_filled_eV": -10.141}}, "mechanism": "oxidation in one step", "lowest_path_found": [{"point": "held point 1", "what": "No lower saddle was found for this part, in which Ge2–Br5 forms, H4–Br5 forms, Ge2–H4 breaks and Br5–Br6 breaks. In its place this is the structure relaxed with H4–Br5 held apart, from which DFT falls to the bonded side when it's let go.", "force_left_on_that_bond_eV_per_ang": 0.07, "free_energy_at_25_C_kJ_per_mol": {"ωB97M-V": 30.9, "PBE0-D3(BJ)": 31.6, "r²SCAN-D4": 39.5, "LC-ωPBE-D3(BJ)": 25.9, "ωB97M-V in C-PCM": 41.9}, "energy_without_thermal_terms_by_ωB97M-V_kJ_per_mol": -16.7, "centre": "Ge2", "centre's_charge": 0.12, "centre's_neighbours": [{"atoms": "Ge2–H4", "group": "H, which leaves", "length_ang": 1.552, "bond_order": 0.96, "charge": -0.08}, {"atoms": "Ge2–Ge1", "group": "GeH₃", "length_ang": 2.437, "bond_order": 0.99, "charge": 0.3, "angle_from_the_leaving_atom": 109}, {"atoms": "Ge2–Ge3", "group": "GeH₃", "length_ang": 2.437, "bond_order": 0.99, "charge": 0.28, "angle_from_the_leaving_atom": 110}, {"atoms": "Ge2–H13", "group": "H", "length_ang": 1.547, "bond_order": 0.96, "charge": -0.08, "angle_from_the_leaving_atom": 107}], "other_changing_bonds": [{"atoms": "H4–Br5", "length_ang": 3.108, "bond_order": 0}]}, {"point": "the products' complex", "molecules": "Ge₃H₇Br + Br⁻ + H₃O⁺ + 2 H₂O", "free_energy_at_25_C_kJ_per_mol": {"ωB97M-V": -203.4, "PBE0-D3(BJ)": -212.3, "r²SCAN-D4": -204.6, "LC-ωPBE-D3(BJ)": -211.6, "ωB97M-V in C-PCM": -177.5}, "energy_without_thermal_terms_by_ωB97M-V_kJ_per_mol": -277.9, "centre": "Ge2", "centre's_charge": 0.29, "centre's_neighbours": [{"atoms": "Ge2–H4", "group": "H(O), which leaves", "length_ang": 3.37, "bond_order": 0, "charge": 0.39}, {"atoms": "Ge2–Ge1", "group": "GeH₃", "length_ang": 2.442, "bond_order": 0.97, "charge": 0.3}, {"atoms": "Ge2–Ge3", "group": "GeH₃", "length_ang": 2.448, "bond_order": 0.96, "charge": 0.3}, {"atoms": "Ge2–Br5", "group": "Br", "length_ang": 2.43, "bond_order": 0.82, "charge": -0.35, "hydrogen_bonds_accepted": 0}, {"atoms": "Ge2–H13", "group": "H", "length_ang": 1.544, "bond_order": 0.95, "charge": -0.05}]}], "barrier": {"at_25_C_kJ_per_mol": {"ωB97M-V": 30.9, "PBE0-D3(BJ)": 31.6, "r²SCAN-D4": 39.5, "LC-ωPBE-D3(BJ)": 25.9, "ωB97M-V in C-PCM": 41.9}, "range_over_the_methods_kJ_per_mol": 16.0, "that_range_as_percent_of_ωB97M-V's_barrier": 52, "by_ωB97M-V_it_runs": "from the separate reactants to held point 1", "its_parts_by_ωB97M-V_kJ_per_mol": {"energy_in_a_vacuum": -19.2, "the_continuum": 2.5, "zero_point_energy": -1.6, "thermal_enthalpy": 4.8, "minus_T_times_entropy": 44.4}, "the_same_rise_by_the_structures'_B3LYP-D4_kJ_per_mol": 40.8}, "rates": [{"celsius": 25, "barrier_by_ωB97M-V_kJ_per_mol": 30.9, "log10_of_the_rate_per_second_with_1_mol_per_L_of_etchant": {"ωB97M-V": 7.4, "PBE0-D3(BJ)": 7.3, "r²SCAN-D4": 5.9, "LC-ωPBE-D3(BJ)": 8.3, "ωB97M-V in C-PCM": 5.4}, "log10_of_the_dilute_rate_constant_from_the_separate_reactants_by_ωB97M-V_L_per_mol_s": 7.4}, {"celsius": 80, "barrier_by_ωB97M-V_kJ_per_mol": 40.2, "log10_of_the_rate_per_second_with_1_mol_per_L_of_etchant": {"ωB97M-V": 6.9, "PBE0-D3(BJ)": 6.8, "r²SCAN-D4": 5.6, "LC-ωPBE-D3(BJ)": 7.7, "ωB97M-V in C-PCM": 5.3}}], "no_reactants'_complex": "By ωB97M-V at 25 °C, the lowest that was found lies above both the separate reactants and a saddle or held point that leads on from it, so it's left out, and the path starts from the separate reactants.", "net_reaction": {"about": "That bond's reaction with the neutral reagent, between separate molecules in the continuum with no explicit water, each at 1 mol/L but for water, which is pure. The path's own products may differ from these, as by taking up water. Against eight measured equilibria, ωB97M-V's net reactions are 28 kJ/mol (109%) too favourable for the four in which HF replaces a borate's OH, and 6 (47%) off on average for the rest.", "smiles": "BrBr + [GeH3][GeH2][GeH3] >> Br + [GeH3][GeH]([GeH3])[Br]", "free_energy_at_25_C_kJ_per_mol": {"ωB97M-V": -190.9, "PBE0-D3(BJ)": -189.5, "r²SCAN-D4": -189.7, "LC-ωPBE-D3(BJ)": -195.6, "CCSD(T)": -187.7, "ωB97M-V in C-PCM": -185.1}, "energy_without_thermal_terms_by_ωB97M-V_kJ_per_mol": -194.0}, "starts_in_the_search": 29410, "doubts": ["Some of these results are doubtful; see the notes after them."], "series": ["Ge–H, with H or GeH₃ on the centre, in which what changes is the number of GeH₃ groups on the centre", "MH–H with two M′H₃ groups, in which what changes is the elements M and M′", "GeH(GeH₃)₂–H with each etchant"], "structures_ang": {"the separate cluster": ["Ge 0.078 -1.775 1.013", "Ge -0.942 0.286 0.205", "Ge 0.616 1.564 -1.163", "H 1.325 -1.458 1.865", "H -0.905 -2.591 1.881", "H 0.518 -2.656 -0.175", "H -2.202 -0.053 -0.624", "H -1.400 1.145 1.406", "H -0.028 2.865 -1.689", "H 1.074 0.728 -2.376", "H 1.867 1.945 -0.344"], "held point 1": ["Ge 1.185 -3.913 -1.221", "Ge 0.139 -1.722 -1.007", "Ge -1.300 -1.580 0.955", "H -0.694 -1.441 -2.286", "Br -1.193 1.614 -2.008", "Br -1.735 3.883 -1.791", "O 1.214 1.591 1.175", "O -1.353 2.165 2.036", "O 2.099 3.601 -0.514", "H 2.080 -3.980 -2.476", "H 0.098 -5.002 -1.329", "H 2.051 -4.203 0.021", "H 1.233 -0.630 -0.939", "H -0.459 -1.333 2.223", "H -2.082 -2.898 1.135", "H -2.324 -0.434 0.814", "H 0.289 1.782 1.460", "H 1.148 0.775 0.653", "H -1.950 1.478 1.696", "H -1.711 2.995 1.684", "H 1.759 2.899 0.091", "H 1.506 4.353 -0.372"], "the products' complex": ["Ge -3.068 0.313 -0.726", "Ge -1.456 -1.326 -1.547", "Ge 0.306 -2.140 -0.056", "H 0.574 1.363 -1.486", "Br -0.279 -0.149 -3.318", "Br 3.997 1.465 -0.031", "O 0.007 1.216 1.507", "O 2.163 0.273 2.389", "O 0.844 1.938 -0.745", "H -4.093 0.611 -1.835", "H -3.782 -0.264 0.510", "H -2.324 1.604 -0.346", "H -2.131 -2.463 -2.344", "H -0.178 -2.033 1.401", "H 1.563 -1.281 -0.258", "H 0.613 -3.611 -0.395", "H 0.866 0.774 1.924", "H -0.688 0.536 1.450", "H 2.164 -0.697 2.332", "H 2.802 0.573 1.691", "H 1.821 1.800 -0.645", "H 0.278 1.498 0.529"]}, "notes_on_the_results": {"doubts": ["The highest point of the climb is held point 1, and no saddle, so the barrier is only a rough one."]}, "run_times": ["search by a learned potential (OrbMol-v2) plus a model of solvation, 6 runs (11 to 22 atoms): 82 to 1,457 s each on 16 vCPUs (AMD EPYC, Intel Xeon).", "convergence of saddles, with the descents to their ends, by B3LYP-D4 in C-PCM water, in PySCF, 2 runs (22 atoms): 3,336 to 5,321 s each on 8 vCPUs (AMD EPYC).", "relaxation of the lowest candidates by B3LYP-D4 in C-PCM water, in PySCF, 5 runs (22 atoms): 116 to 1,006 s each on 8 vCPUs (AMD EPYC, Intel Xeon).", "vibrations by B3LYP-D4 in C-PCM water, in PySCF, 4 runs (11 to 22 atoms): 124 to 1,635 s each on 16 vCPUs (AMD EPYC, Intel Xeon).", "relaxation of the lowest candidates by B3LYP-D4 in C-PCM water, in PySCF, 5 runs (2 to 11 atoms): 15 to 268 s each on 4 vCPUs (AMD EPYC).", "vibrations by B3LYP-D4 in C-PCM water, in PySCF, 4 runs (2 to 11 atoms): 7 to 253 s each on 4 vCPUs (AMD EPYC).", "search by a learned potential (OrbMol-v2) plus a model of solvation, 2 runs (2 atoms): 14 to 18 s each on 4 vCPUs (AMD EPYC).", "def2-TZVPD single points in PySCF, in four functionals in SMD water, and in ωB97M-V also in C-PCM and a vacuum, 8 runs (2 to 22 atoms): 16 to 1,009 s each on 4 vCPUs (AMD EPYC)."]}